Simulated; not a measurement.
{"formula": "Ba2Ni(OH)6", "space_group": "P2_1/c", "property": "refractive index and optical absorption", "method": {"name": "r²SCAN+U by independent particles, moved to HSE06's gap, without excitons, local fields, phonons or spin–orbit coupling", "program": "dft", "known_error": "We have no test on magnets, and in our tests on 54 other crystals with direct gaps over 1.2 eV, it missed the refractive index measured below the gap by 3% on average."}, "notes": ["In a magnet one shift for all transitions is crude, and those within an ion's own shell, which colour many such crystals, are missing.", "The onsets share the error of HSE06's gap. In our tests on 44 magnetic insulators of 3d metals, HSE06 missed the measured gap, mostly an edge of absorption, by 0.7 eV on average, and was usually too wide.", "The remaining notes are on the crystal's structure and ground state.", "In our tests on oxides of divalent Mn or Ni, the gap in r²SCAN with a U was mostly too narrow, by up to 1.8 eV.", "r²SCAN+U can choose the wrong magnetic order, or give one to a crystal that really has none."], "structure": {"cell": {"a": 5.983, "b": 6.26, "c": 10.329, "beta": 125.08}, "sites": [["Ba", "4e", 0.2686, 0.0636, 0.7473], ["Ni", "2a", 0, 0, 0], ["O", "4e", 0.1636, 0.0118, 0.2414], ["O", "4e", 0.2187, 0.7267, 0.0357], ["O", "4e", 0.3415, 0.2056, 0.042], ["H", "4e", 0.2675, 0.1762, 0.4684], ["H", "4e", 0.3194, 0.5801, 0.8075], ["H", "4e", 0.3054, 0.7224, 0.9807]], "relaxed_in": "r²SCAN+U (U = 2.4 eV on Ni)", "starting_structure": "a measured one from the Crystallography Open Database"}, "values": {"refractive_index_at_long_wavelengths": 1.73, "electronic_permittivity": 2.99, "refractive_index_at_589_nm": 1.75, "birefringence_at_long_wavelengths": 0.008, "birefringence_at_589_nm": 0.008, "abbe_number": 52, "onset_of_direct_absorption_at_1_per_μm_eV": 5.32, "onset_above_band_gap_eV": 0.07, "onset_of_direct_absorption_at_10_per_μm_eV": 6.17, "direct_absorption_at_589_nm_per_μm": 0, "efficiency_of_an_ideal_solar_cell_0.5_μm_thick_by_direct_absorption_percent": 0.0}, "ground_state": {"method": "r²SCAN+U", "program": "dft", "energy_above_hull_meV_per_atom": 0, "magnetic_order": "antiferromagnetic"}, "notes_on_the_results": {"notes": ["Every transition is moved up by 1.07 eV, which makes the least direct gap 5.25 eV, as in HSE06. That is also its band gap.", "The transition across r²SCAN+U's least direct gap, at Γ, is forbidden or nearly so: its Kane energy 2|p|²/m is under 0.01 eV. The first transition at that point whose mean Kane energy is 1 eV or more lies 0.81 eV higher.", "Some polarisation reaches 1 per μm at 5.30 eV, and at 5.39 eV all of them do, a spread of 0.09 eV. The first polarisation lies nearly perpendicular to the ab plane and the last at 8° from a, 85° apart.", "Up to 12 eV, the mean ε₂, smoothed, has peaks of 2.2 at 7.6 eV and 3.0 at 9.7 eV."]}, "run_times": {"this_property": ["HSE06 single point with band energies (30 atoms, 24 k-points, bands at 5 k-points, spin-polarised): 80 s on 16 vCPUs (AMD EPYC).", "r²SCAN+U single point with independent-particle optics, 2 runs (30 atoms, 120 k-points, spin-polarised): 90 s (1 k-point for the optics, 77 empty bands) and 32 min (106 empty bands) on 16 vCPUs (AMD EPYC).", "Together these used 9.2 vCPU-hours."]}}